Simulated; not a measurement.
{"formula": "MgSc2SnO6", "space_group": "R3", "property": "lattice thermal conductivity", "of": {"temperature_K": 300}, "method": {"name": "the phonons' Boltzmann equation with three-phonon, four-phonon and isotope scattering, and wave-like tunnelling between branches, on forces from r²SCAN", "program": "The DFT code, phono3py 4.13 and FourPhonon 1.3, with our own scripts for the force constants", "known_error": "In our test of r²SCAN near 300 K on 44 crystals that are bonded in three dimensions, it lay typically 13% above single crystals' measured values and 50% above polycrystals', and one in ten was off by a factor of 2."}, "notes": ["The conductivity is a mean over directions, for the perfect lattice as it is at 0 K, whether or not that survives to this temperature.", "The force constants were fitted to the forces in 142 randomly displaced supercells, with Born charges found by perturbation theory with r²SCAN.", "The strongest bonds set the cubic forces' share, which says little of a loosely held atom.", "The carriers' medians are weighted by the heat that each mode carries, and that of the free path needn't be the product of the other two. These medians follow whichever modes still carry the heat, so more scattering can raise them.", "Branches are counted from the lowest at each wavevector.", "The phonons' mesh has 1,089 wavevectors, and a listed mode's share of the heat is that of all its equivalent wavevectors together. The modes nearest Γ also stand for the longer waves that the mesh misses, so their shares, and those of the lowest frequencies, depend on the mesh.", "Tunnelling between branches is in the conductivity, and is left out of the shares of the heat and of the medians.", "The crystal is taken as perfectly ordered, and any mixing of its elements on one kind of site, as in a solid solution, would usually lower the conductivity, and greatly if their masses differ widely.", "An element's sites are numbered in the order in which the structure lists them.", "Wavevectors q are in the reciprocal axes of the conventional cell.", "The values leave out spin–orbit coupling.", "The remaining notes are on the crystal's structure and ground state.", "The gap in r²SCAN is typically 20 to 30% too narrow, by our tests."], "structure": {"cell": {"a": 5.295, "c": 14.203}, "sites": [["Mg", "3a", 0, 0, 0], ["Sc", "3a", 0, 0, 0.2128], ["Sc", "3a", 0, 0, 0.7119], ["Sn", "3a", 0, 0, 0.5037], ["O", "9b", 0.0024, 0.704, 0.6043], ["O", "9b", 0.009, 0.3074, 0.1055]], "relaxed_in": "r²SCAN", "starting_structure": "a calculated one from the Alexandria database"}, "values": {"conductivity_W_per_m_K": 11, "conductivity_by_axis_W_per_m_K": {"a": 11, "b": 11, "c": 11}, "isotopically_pure_conductivity_W_per_m_K": 11, "conductivity_in_100_nm_grains_W_per_m_K": 5.8, "conductivity_by_axis_within_one_100_nm_grain_W_per_m_K": {"a": 6.0, "b": 6.0, "c": 5.6}, "frequency_below_which_heat_is_carried_in_100_nm_grains_cm-1": {"50%": 98, "90%": 261}, "percent_of_heat_by_the_lowest_three_branches_in_100_nm_grains": 78, "lattice_thermal_diffusivity_mm2_per_s": 4.0, "isochoric_heat_capacity_MJ_per_m3_K": 2.73, "heat_carriers": {"median_free_path_nm": 86, "median_speed_km_per_s": 4.0, "median_lifetime_ps": 16, "percent_of_heat_capacity_that_carries_half_the_heat": 0.48}, "frequency_below_which_heat_is_carried_cm-1": {"50%": 74, "90%": 199}, "percent_of_heat_by_frequency_cm-1": {"0 to 50": 25, "50 to 100": 45, "100 to 150": 17, "150 to 200": 2, "200 to 250": 4, "250 to 300": 3, "over 300": 4}, "percent_of_heat_by_branch": {"1": 23, "2": 39, "3": 27, "4": 1, "5": 1, "6": 1, "7 to 30": 8}, "modes_that_carry_the_most_heat": [{"branch": 3, "at": "q = (1/11, 0, 0)", "equivalent_wavevectors": 6, "frequency_cm-1": 53, "speed_km_per_s": 7.8, "lifetime_ps": 48, "percent_of_heat": 8.8}, {"branch": 2, "at": "q = (1/11, 0, 1/3)", "equivalent_wavevectors": 6, "frequency_cm-1": 43, "speed_km_per_s": 4.2, "lifetime_ps": 110, "percent_of_heat": 5.7}, {"branch": 2, "at": "q = (1/11, 0, 0)", "equivalent_wavevectors": 6, "frequency_cm-1": 28, "speed_km_per_s": 4.1, "lifetime_ps": 86, "percent_of_heat": 4.4}, {"branch": 1, "at": "q = (0, 1/11, 1/3)", "equivalent_wavevectors": 6, "frequency_cm-1": 42, "speed_km_per_s": 4.1, "lifetime_ps": 74, "percent_of_heat": 3.8}, {"branch": 1, "at": "q = (1/11, 0, 0)", "equivalent_wavevectors": 6, "frequency_cm-1": 27, "speed_km_per_s": 4.2, "lifetime_ps": 64, "percent_of_heat": 3.4}, {"branch": 3, "at": "q = (0, 0, 1/3)", "equivalent_wavevectors": 2, "frequency_cm-1": 57, "speed_km_per_s": 7.0, "lifetime_ps": 48, "percent_of_heat": 3.3}, {"branch": 2, "at": "q = (0, 1/11, 1/3)", "equivalent_wavevectors": 6, "frequency_cm-1": 45, "speed_km_per_s": 4.2, "lifetime_ps": 50, "percent_of_heat": 2.8}, {"branch": 3, "at": "q = (1/11, 0, 1/3)", "equivalent_wavevectors": 6, "frequency_cm-1": 77, "speed_km_per_s": 7.1, "lifetime_ps": 15, "percent_of_heat": 2.4}], "heat_capacity_weighted_anharmonic_linewidth_percent_of_frequency": 1.4, "cubic_forces_at_classical_thermal_displacements_percent_of_harmonic": 15, "four_phonon_percent_of_heat_carrying_phonons_scattering": 3, "tunnelling_percent_of_conductivity": 3}, "ground_state": {"method": "r²SCAN", "program": "dft", "energy_above_hull_meV_per_atom": 41, "magnetic_order": "none"}, "notes_on_the_results": {"notes": ["The conductivity would be 3% higher without four-phonon scattering, and unchanged in the relaxation-time approximation.", "Our own correction for the longest sound waves, which phono3py's mesh samples poorly, gives 16% of the conductivity.", "The grains' walls are taken to scatter every phonon. The conductivity in grains includes 0.31 W/(m K) of tunnelling, which was calculated again with the walls' scattering added to the modes' widths. The values by axis within one grain include tunnelling.", "By the fitted force constants, the lowest optical mode at Γ is 193 cm⁻¹, moving the atoms mostly along c, with 48% of its kinetic energy on Sc (45% on Sc1), 35% on Sn and 14% on Mg; and the lowest mode of the waves that double the cell, at q = (1/2, 0, 1/2), is 114 cm⁻¹, with 62% of its kinetic energy on Sn, 21% on Sc (15% on Sc2) and 16% on O. A mode can be low because its atoms are heavy, so these shares needn't show which atom is held most loosely.", "A separate calculation of its harmonic spectrum, by frozen waves, found no imaginary mode at its own wavevectors."]}, "run_times": {"this_property": ["Drawing of randomly displaced supercells: 2 s on 4 vCPUs (Intel Xeon).", "r²SCAN single point, 144 runs: from 8 s (30 atoms, 9 k-points) to 31 s (50 atoms, 9 k-points) on 4 vCPUs, summing to 41 min.", "r²SCAN single point, 2 runs (50 atoms, 12 k-points): 6 s each on 16 vCPUs (AMD EPYC).", "r²SCAN DFPT permittivity and Born charges with their ground state (10 atoms, 98 k-points, further k-points of its own for the field's response): 7 s on 16 vCPUs (AMD EPYC).", "phono3py and FourPhonon, phonon Boltzmann transport with three-phonon scattering and randomly sampled four-phonon processes, after a fit of force constants to given forces (10 atoms, 1,089 three-phonon q-points): 4.2 min on 16 vCPUs (AMD EPYC).", "Together these used 4.0 vCPU-hours."]}}